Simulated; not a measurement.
{"formula": "Y6In3O", "space_group": "Cmc2_1", "property": "relaxed structure and formation energy", "method": {"name": "r²SCAN", "program": "dft", "known_error": "On alloys and other crystals with few anions or none in our tests, it missed measured formation enthalpies by 0.05 eV per atom and volumes by 1.5% on average. Its competing phases and elements may have used any of our builds. Put on one zero, their energies agreed within 0.13 meV per atom in nine of ten, but about one magnetic run in fifty ended in another state."}, "notes": ["A learned potential took the relaxation's first steps, and DFT finished it. No distortion of lower symmetry was looked for, except any that an order of spins or orbitals brings, so the crystal may be unstable against one.", "The hull is built from a list of measured and predicted phases of these elements, in the same method. Most of those were relaxed by a learned potential and then loosely by DFT, which in a few left the potential's cell as it was.", "In our tests the cohesive energies of 22 transition metals missed by 0.4 eV per atom on average, and a compound carries its elements' errors in proportion.", "The states at the Fermi level are averaged over about 0.1 eV.", "A label such as Y1 counts that element's sites, in the structure's order.", "The formation energy is relative to hcp Y (ferromagnetic in r²SCAN, unlike the real metal; the moments lower that metal by about 40 meV per Y atom), tetragonal In and O₂ molecules.", "Our list of phases has no other structure of this formula, so none was compared.", "r²SCAN can give a metal moments that are too large, or that the real one lacks, and can choose the wrong order."], "structure": {"cell": {"a": 12.159, "b": 14.195, "c": 6.335}, "sites": [["Y", "4a", 0, 0.0903, 0], ["Y", "4a", 0, 0.3043, 0.2903], ["Y", "8b", 0.1569, 0.2913, 0.8147], ["Y", "8b", 0.2246, 0.4519, 0.3405], ["In", "4a", 0, 0.4788, 0.6135], ["In", "8b", 0.1197, 0.1209, 0.4781], ["O", "4a", 0, 0.2493, 0.9684]], "relaxed_in": "r²SCAN", "before_relaxation": {"source": "a calculated one from the Alexandria database", "space_group": "Cmc2_1", "cell": {"a": 12.296, "b": 14.172, "c": 6.321}, "sites": [["Y", "4a", 0, 0.0892, 0], ["Y", "4a", 0, 0.3047, 0.2965], ["Y", "8b", 0.1555, 0.2931, 0.8163], ["Y", "8b", 0.2239, 0.4521, 0.3447], ["In", "4a", 0, 0.4799, 0.6154], ["In", "8b", 0.1205, 0.1213, 0.4796], ["O", "4a", 0, 0.2498, 0.9707]]}}, "values": {"formation_energy_eV_per_atom": -0.985, "energy_above_hull_meV_per_atom": 104, "cohesive_energy_eV_per_atom": 4.46, "band_gap_eV": 0.0, "states_at_fermi_level_per_eV_per_atom": 0.51, "unenhanced_sommerfeld_coefficient_mJ_per_K2_per_mol_of_atoms": 1.21, "density_g_per_cm3": 5.43, "volume_Å3_per_atom": 27.34, "magnetic_order": "antiferromagnetic", "kind_of_order_is_decided_in_this_method": true, "net_moment_μB_per_formula_unit": 0.0, "dimensions_of_bonding": 3, "is_polar": true, "nearest_neighbours_Å": {"Y–O": 2.18, "In–In": 2.91, "Y–In": 3.15}, "neighbours": {"Y1": "1 O at 2.27 Å, 6 In (2 at 3.34, 2 at 3.39 and 2 at 3.64 Å) and 5 Y (3 at 3.55 and 2 at 3.63 Å)", "Y2": "1 O at 2.18 Å, 4 In (3 at 3.21 and 1 at 3.28 Å) and 5 Y (2 at 3.46, 1 at 3.55 and 2 at 3.57 Å)", "Y3": "1 O at 2.22 Å, 3 In (1 at 3.16, 1 at 3.26 and 1 at 3.51 Å) and 7 Y at 3.57 to 3.86 Å", "Y4": "4 In at 3.15 to 3.25 Å and 7 Y at 3.45 to 3.86 Å", "In1": "8 Y at 3.21 to 3.51 Å and 2 In at 3.22 Å", "In2": "1 In at 2.91 Å and 8 Y at 3.15 to 3.64 Å", "O": "4 Y (1 at 2.18, 2 at 2.22 and 1 at 2.27 Å) [OY₄ tetrahedron, angles 106 to 118°]"}, "lowest_mixture_of_other_formulas": [{"formula": "Y2In", "space_group": "P6_3/mmc", "share_of_atoms": 0.5, "formation_energy_eV_per_atom": -0.495, "structure_is_from": "the Materials Project"}, {"formula": "Y3In2", "space_group": "I4/mcm", "share_of_atoms": 0.333, "formation_energy_eV_per_atom": -0.592, "structure_is_by_analogy": true}, {"formula": "Y2O3", "space_group": "Ia-3", "share_of_atoms": 0.167, "formation_energy_eV_per_atom": -3.871, "structure_is_from": "the Materials Project"}], "energy_above_that_mixture_meV_per_atom": 104}, "run_times": {"relaxation_and_ground_state": ["The learned potential PET-MAD, first guess at the structure, which DFT may not use (20 atoms): 14 s on 4 vCPUs (AMD EPYC).", "r²SCAN single point, 9 runs: from 27 s (20 atoms, 72 k-points, light settings) to 15 min (40 atoms, 32 k-points, spin-polarised, light settings) on 4 vCPUs, summing to 47 min.", "r²SCAN single point, 11 runs (spin-polarised): from 34 s (20 atoms, 72 k-points, light settings) to 10 min (40 atoms, 32 k-points, light settings) on 16 vCPUs, summing to 38 min.", "r²SCAN single point (40 atoms, 36 k-points, spin-polarised, light settings): 6 s on one H100 GPU.", "r²SCAN relaxation, 3 runs (spin-polarised): from 7 s (20 atoms, 72 k-points, 5 steps) to 13 s (40 atoms, 40 k-points, 6 steps) on one H100 GPU, summing to 29 s.", "r²SCAN single point with band energies (40 atoms, 84 k-points, bands at 64 k-points, spin-polarised): 14 s on one H100 GPU.", "Together these used 13 vCPU-hours and 49 s of an H100."]}}